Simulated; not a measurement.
{"formula": "Y4RhS3", "space_group": "Cmmm", "property": "Bader charges", "method": {"name": "r²SCAN, with Bader's analysis of the density", "program": "our DFT code", "known_error": "In our tests on over 100 crystals, our DFT code's and VASP's mean charges of an element differed by 0.01 e in the median, and by about 0.3 e at most, in perchlorates, where our DFT code's match a calculation with all the electrons."}, "notes": ["Sites are numbered by element in the order of the structure's list, and are given only where an element's atoms differ by 0.05 e or more.", "A Bader charge is not an oxidation state: in a salt it's usually smaller, and in an alloy it also counts how the atoms share the space.", "Our own script averages the atoms' charges, and gives any maximum of the density on a bond between two like atoms of a non-metal or metalloid to those atoms.", "Electrons between the atoms, as in an electride, count as an atom's unless the density has a maximum there."], "structure": {"cell": {"a": 7.996, "b": 11.259, "c": 3.907}, "sites": [["Y", "4g", 0.2605, 0, 0], ["Y", "4j", 0, 0.2535, 0.5], ["Rh", "2c", 0.5, 0, 0.5], ["S", "2d", 0, 0, 0.5], ["S", "4e", 0.25, 0.25, 0]], "relaxed_in": "r²SCAN", "starting_structure": "a calculated one from the Alexandria database"}, "values": {"mean_charges_e": {"Y": 1.75, "Rh": -2.19, "S": -1.61}, "charges_of_unlike_sites_e": {"S1": -1.57, "S2": -1.63}, "mean_basin_volumes_Å3": {"Y": 15.3, "Rh": 31.4, "S": 27.8}}, "ground_state": {"method": "r²SCAN", "program": "our DFT code", "energy_above_hull_meV_per_atom": 44, "magnetic_order": "none"}, "run_times": {"this_property": ["Our DFT code, r²SCAN single point with Bader charges (8 atoms, 528 k-points): 19 s on 4 vCPUs (AMD EPYC)."]}}